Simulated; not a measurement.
{"formula": "RbKCdBr4", "space_group": "P2_1/m", "property": "refractive index and optical absorption", "method": {"name": "r²SCAN+rVV10 by independent particles, moved to HSE06's gap, without excitons, local fields, phonons or spin–orbit coupling", "program": "dft", "known_error": "In our tests on 54 crystals with direct gaps over 1.2 eV, it missed the refractive index measured below the gap by 3% on average, while Abbe numbers were about a quarter too high, and absorption near the edge was often only half the measured."}, "notes": ["The onsets rest on HSE06's gap, which is too narrow in such halides, and leave out excitons, which lower a real edge and so take back part of that error. In our tests on five, that gap lay from 1.5 eV under the measured edge of absorption to 0.3 above it.", "The remaining notes are on the crystal's structure and ground state.", "The gap of a halide in r²SCAN+rVV10 is typically 25 to 35% too narrow, by our tests."], "caution": "Some of these results are doubtful; see the notes after them.", "values": {"refractive_index_at_long_wavelengths": 1.72, "electronic_permittivity": 2.95, "refractive_index_at_589_nm": 1.75, "refractive_index_at_589_nm_by_polarisation": {"along b": 1.74, "along a": 1.76, "perpendicular to the ab plane": 1.76}, "birefringence_at_long_wavelengths": 0.019, "birefringence_at_589_nm": 0.019, "abbe_number": 30, "onset_of_direct_absorption_at_1_per_μm_eV": 4.45, "onset_above_band_gap_eV": 0.06, "onset_of_direct_absorption_at_10_per_μm_eV": 5.15, "direct_absorption_at_589_nm_per_μm": 0, "efficiency_of_an_ideal_solar_cell_0.5_μm_thick_by_direct_absorption_percent": 0.0}, "structure": {"cell": {"a": 7.552, "b": 7.484, "c": 9.215, "beta": 107.8}, "sites": [["Rb", "2e", 0.2523, 0.25, 0.4418], ["K", "2e", 0.2736, 0.25, 0.9406], ["Cd", "2e", 0.7312, 0.25, 0.8129], ["Br", "2e", 0.9176, 0.25, 0.6196], ["Br", "2e", 0.934, 0.25, 0.0951], ["Br", "4f", 0.5089, 0.0112, 0.2446]], "relaxed_in": "r²SCAN+rVV10", "starting_structure": "a calculated one from the Alexandria database"}, "ground_state": {"method": "r²SCAN+rVV10", "program": "dft", "energy_above_hull_meV_per_atom": 41, "magnetic_order": "none"}, "notes_on_the_results": {"notes": ["Every transition is moved up by 0.67 eV, which makes the least direct gap 4.39 eV, as in HSE06. That is also its band gap.", "The transition across r²SCAN+rVV10's least direct gap, at Γ, is allowed: its Kane energy 2|p|²/m is 1.94 eV, as a mean over polarisations.", "Some polarisation reaches 1 per μm at 4.40 eV, and at 4.84 eV all of them do, a spread of 0.44 eV. The first polarisation lies along b and the last along c, 90° apart.", "Up to 11 eV, the mean ε₂, smoothed by 0.1 eV, has peaks of 2.1 at 6.1 eV and 4.1 at 9.0 eV.", "Spin–orbit coupling, which is left out, narrows the band gap by 0.06 eV, and may move the onsets by as much."]}, "run_times": {"this_property": ["HSE06 single point with band energies (14 atoms, 18 k-points, bands at 3 k-points): 12 s on 16 vCPUs (AMD EPYC).", "r²SCAN+rVV10 single point with independent-particle optics (14 atoms, 36 k-points, 18-point k-mesh for the optics, 151 bands, k·p interpolation between the k-points): 75 s on 4 vCPUs (Intel Xeon).", "r²SCAN+rVV10 single point with independent-particle optics (14 atoms, 36 k-points, 1 k-point for the optics, 40 empty bands): 44 s on 4 vCPUs (Intel Xeon).", "Together these used 11 vCPU-minutes."]}}